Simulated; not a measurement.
{"formula": "Fe2O3", "space_group": "Ia-3", "property": "a calculation that gave no result", "of": {"calculation": "the dielectric response"}, "method": {"name": "the dielectric response, for the crystal as relaxed in r²SCAN+U (U = 2.5 eV on Fe)", "program": "dft"}, "notes": ["Perturbation theory here doesn't take r²SCAN+U with spin. So this calculation moves atoms for the vibrations and the Born charges, and takes the electronic permittivity from HSE06, or failing that from PBEsol. It also repeats the whole in PBEsol, for comparison.", "The remaining notes are on the crystal's structure and ground state.", "A real form can lie above another if it is made at high pressure or temperature. DFT can also misrank two forms, as r²SCAN puts rutile above anatase, and hcp Co above bcc.", "In our tests on oxides, the gap in r²SCAN with a U missed measured ones by 0.5 eV on average, and was about as often too wide as too narrow.", "r²SCAN+U can choose the wrong magnetic order, or give one to a crystal that really has none."], "caution": "The crystal's structure or ground state is in some doubt; see the notes after the results.", "structure": {"cell": {"a": 9.422}, "sites": [["Fe", "8a", 0, 0, 0], ["Fe", "24d", 0.284, 0, 0.25], ["O", "48e", 0.0944, 0.1424, 0.6314]], "relaxed_in": "r²SCAN+U (U = 2.5 eV on Fe)", "starting_structure": "a calculated one from the Materials Project"}, "ground_state": {"method": "r²SCAN+U", "program": "dft", "energy_above_hull_meV_per_atom": 39, "magnetic_order": "antiferromagnetic"}, "notes_on_the_results": {"notes": ["It was stopped before it finished.", "The remaining notes are on the crystal's structure and ground state.", "The crystal lies 39 meV per atom above another structure of this formula, a measured one (COD 2101167) in space group R-3c.", "In its magnetic order, a distortion strains the crystal by up to 0.6% and shifts atoms by up to 0.04 Å, which is averaged out in the structure that is given."]}, "run_times": {"this_calculation": ["r²SCAN+U finite-difference Γ-point phonons with their ground state, unfinished (80 atoms, 3×3×3 k-mesh, spin-polarised): 5.4 h on 16 vCPUs (AMD EPYC)."]}}